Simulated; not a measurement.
{"series": "Gases through graphene with a divacancy rebuilt as three pentagons and three heptagons", "what_changes": "the gas", "about": "These values are gathered from the members' own records, and the series may have further members that aren't given here. A pair of members is compared in the methods that have both. The methods disagree on it if two put it in opposite orders, each by more than any stated margin, and it's otherwise too close to tell if one is within that margin. Signs are counted likewise. A percentage is null where the mean size is within the margin. Agreement between methods doesn't show that they're right.", "quantities": [{"quantity": "the highest saddle on the lowest way through that was found, over the free gas and the empty sheet (negative where it's no barrier to a molecule that comes from the gas), in eV", "methods_and_checks": ["Plane-wave PAW DFT in VASP 6.6.1, on a neutral, free-standing sheet. r²SCAN+rVV10 (in TaS₂ and NbS₂, rev-vdW-DF2) relaxed the minima and paths, which the learned potential PET-MAD-S 1.6 proposed, and the other functionals are single points at its structures. Energies are static, with no zero-point terms. This kind missed four of its five marks against measurements, in r²SCAN+rVV10, one of them only for want of two rates. The barriers out of bilayer silica's cage for Ar, Kr and Xe are 1% under, 11% over and 22% over those that we infer from release temperatures on Ru (Zhong et al., Adv. Funct. Mater. 29, 1806583), so their rise from Ar to Xe is 57% too steep. Ten wells on graphene are 19% deeper in all than values scaled from graphite's, and neon's twice as deep. Three wells' heights are within 4%. Of twelve measured limits on rates through perfect sheets, ten are met, and for two we have no rate. We found no measured barrier for a known vacancy, boundary or hole, so those are unchecked. The search can miss a lower path or minimum. Eight random cases were searched again, harder and from another seed: seven gave the same within 2 meV, and one a top 16% higher. In cells 1.8 times as large, three cases on graphene and h-BN had tops and wells within 7%. The other functionals are at the main one's lattice constant, so part of their spread is strain. In graphene and h-BN, RPBE gains about 0.8 eV for each Å by which the sheet's bonds lengthen in all, which can be most of a low barrier, and rev-vdW-DF2 a third of that. On the chalcogenides that turns the relaxations' noise into up to 0.01 eV, or all of helium's well. "], "members": [{"member": "H₂", "note": "There is no barrier to give, as the learned potential found no way on which the gas came through whole and left the sheet's atoms in their places. DFT didn't test that. The search met a minimum in which the gas has broken, 0.31 eV under the free gas in r²SCAN+rVV10, which includes any change in the sheet's own form. The barrier to that wasn't calculated."}, {"member": "He", "r²SCAN+rVV10": 4.76, "HSE06+D3(BJ)": 4.71, "rev-vdW-DF2": 4.79, "RPBE+D3(0)": 5.09}, {"member": "Ne", "r²SCAN+rVV10": 10.17, "HSE06+D3(BJ)": 10.54, "rev-vdW-DF2": 10.44, "RPBE+D3(0)": 10.79}, {"member": "Ar", "note": "There is no barrier to give, as no path gave a reliable top."}], "agreement": {"margin": 0.05, "all methods": {"on_each_member's_sign": {"agree": 2, "disagree": 0}, "on_each_pair's_order": {"agree": 1, "disagree": 0}}, "HSE06+D3(BJ) against r²SCAN+rVV10": {"on_each_member's_sign": {"agree": 2, "disagree": 0}, "on_each_pair's_order": {"agree": 1, "disagree": 0}, "mean_difference": 0.16, "mean_absolute_difference_as_percent_of_the_mean_size": 2.8, "mean_absolute_difference_in_changes_between_members_as_percent_of_their_mean_size": 7.8}, "rev-vdW-DF2 against r²SCAN+rVV10": {"on_each_member's_sign": {"agree": 2, "disagree": 0}, "on_each_pair's_order": {"agree": 1, "disagree": 0}, "mean_difference": 0.15, "mean_absolute_difference_as_percent_of_the_mean_size": 2.0, "mean_absolute_difference_in_changes_between_members_as_percent_of_their_mean_size": 4.4}, "RPBE+D3(0) against r²SCAN+rVV10": {"on_each_member's_sign": {"agree": 2, "disagree": 0}, "on_each_pair's_order": {"agree": 1, "disagree": 0}, "mean_difference": 0.475, "mean_absolute_difference_as_percent_of_the_mean_size": 6.4, "mean_absolute_difference_in_changes_between_members_as_percent_of_their_mean_size": 5.4}}}, {"quantity": "the lowest unbonded minimum that was found at the opening before any hump of the way through, from above, over the free gas and the empty sheet (negative where it binds), in eV", "methods_and_checks": ["Plane-wave PAW DFT in VASP 6.6.1, on a neutral, free-standing sheet. r²SCAN+rVV10 (in TaS₂ and NbS₂, rev-vdW-DF2) relaxed the minima and paths, which the learned potential PET-MAD-S 1.6 proposed, and the other functionals are single points at its structures. Energies are static, with no zero-point terms. This kind missed four of its five marks against measurements, in r²SCAN+rVV10, one of them only for want of two rates. The barriers out of bilayer silica's cage for Ar, Kr and Xe are 1% under, 11% over and 22% over those that we infer from release temperatures on Ru (Zhong et al., Adv. Funct. Mater. 29, 1806583), so their rise from Ar to Xe is 57% too steep. Ten wells on graphene are 19% deeper in all than values scaled from graphite's, and neon's twice as deep. Three wells' heights are within 4%. Of twelve measured limits on rates through perfect sheets, ten are met, and for two we have no rate. We found no measured barrier for a known vacancy, boundary or hole, so those are unchecked. The search can miss a lower path or minimum. Eight random cases were searched again, harder and from another seed: seven gave the same within 2 meV, and one a top 16% higher. In cells 1.8 times as large, three cases on graphene and h-BN had tops and wells within 7%. The other functionals are at the main one's lattice constant, so part of their spread is strain. In graphene and h-BN, RPBE gains about 0.8 eV for each Å by which the sheet's bonds lengthen in all, which can be most of a low barrier, and rev-vdW-DF2 a third of that. On the chalcogenides that turns the relaxations' noise into up to 0.01 eV, or all of helium's well. "], "members": [{"member": "H₂", "r²SCAN+rVV10": -0.048, "HSE06+D3(BJ)": -0.059, "rev-vdW-DF2": -0.055, "RPBE+D3(0)": -0.059}, {"member": "He", "r²SCAN+rVV10": -0.016, "HSE06+D3(BJ)": -0.02, "rev-vdW-DF2": -0.022, "RPBE+D3(0)": -0.026}, {"member": "Ne", "r²SCAN+rVV10": -0.061, "HSE06+D3(BJ)": -0.028, "rev-vdW-DF2": -0.036, "RPBE+D3(0)": -0.031}, {"member": "Ar", "r²SCAN+rVV10": -0.103, "HSE06+D3(BJ)": -0.095, "rev-vdW-DF2": -0.093, "RPBE+D3(0)": -0.078}], "agreement": {"margin": 0.02, "all methods": {"on_each_member's_sign": {"agree": 3, "disagree": 0, "too_close_to_tell": 1}, "on_each_pair's_order": {"agree": 3, "disagree": 0, "too_close_to_tell": 3}}, "HSE06+D3(BJ) against r²SCAN+rVV10": {"on_each_member's_sign": {"agree": 3, "disagree": 0, "too_close_to_tell": 1}, "on_each_pair's_order": {"agree": 4, "disagree": 0, "too_close_to_tell": 2}, "mean_difference": 0.0065, "mean_absolute_difference_as_percent_of_the_mean_size": 24.6, "mean_absolute_difference_in_changes_between_members_as_percent_of_their_mean_size": 52.6}, "rev-vdW-DF2 against r²SCAN+rVV10": {"on_each_member's_sign": {"agree": 3, "disagree": 0, "too_close_to_tell": 1}, "on_each_pair's_order": {"agree": 4, "disagree": 0, "too_close_to_tell": 2}, "mean_difference": 0.0055, "mean_absolute_difference_as_percent_of_the_mean_size": 21.1, "mean_absolute_difference_in_changes_between_members_as_percent_of_their_mean_size": 40.9}, "RPBE+D3(0) against r²SCAN+rVV10": {"on_each_member's_sign": {"agree": 3, "disagree": 0, "too_close_to_tell": 1}, "on_each_pair's_order": {"agree": 3, "disagree": 0, "too_close_to_tell": 3}, "mean_difference": 0.0085, "mean_absolute_difference_as_percent_of_the_mean_size": 33.3, "mean_absolute_difference_in_changes_between_members_as_percent_of_their_mean_size": 57.7}}}]}